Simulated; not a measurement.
{"formula": "K2Hg3Sn2S8", "space_group": "Aea2", "property": "relaxed structure and ground state", "method": {"name": "optB86b-vdW", "program": "VASP 6.6.1", "in_general": "The crystal is relaxed with density functional theory in VASP, a plane-wave PAW code, using optB86b-vdW, a nonlocal van der Waals functional, with spin. DFT starts from a learned potential's guess (PET-MAD or PET-OMat) where that lies near the starting structure, and from the starting structure too where the guess goes far. A few collinear magnetic orders are tried wherever a moment survives, and the relaxation keeps the starting symmetry unless such an order lowers it. All this is at 0 K, for perfectly ordered crystals, without zero-point energy, spin–orbit coupling or a Hubbard U. VASP gives the energies, forces and stresses, and our own optimiser moves the atoms and the cell, with the stress corrected for the finite cutoff."}, "structure": {"cell": {"a": 19.645, "b": 9.982, "c": 8.362}, "sites": [["K", "8b", 0.1203, 0.2124, 0], ["Hg", "4a", 0, 0, 0.3477], ["Hg", "8b", 0.2437, 0.4632, 0.1854], ["Sn", "8b", 0.1314, 0.2183, 0.5021], ["S", "8b", 0.0273, 0.2322, 0.3411], ["S", "8b", 0.1223, 0.0153, 0.6623], ["S", "8b", 0.1333, 0.4217, 0.6622], ["S", "8b", 0.2315, 0.2143, 0.3437]], "relaxed_in": "optB86b-vdW", "starting_structure": "a measured one from the Crystallography Open Database", "before_relaxation": {"space_group": "Aea2", "cell": {"a": 19.563, "b": 9.853, "c": 8.467}, "sites": [["K", "8b", 0.1163, 0.2066, 0], ["Hg", "4a", 0, 0, 0.3543], ["Hg", "8b", 0.2452, 0.4607, 0.1953], ["Sn", "8b", 0.1332, 0.215, 0.5071], ["S", "8b", 0.0308, 0.2302, 0.3483], ["S", "8b", 0.125, 0.0108, 0.6609], ["S", "8b", 0.1328, 0.4167, 0.665], ["S", "8b", 0.233, 0.2126, 0.3537]]}}, "values": {"volume_Å3_per_atom": 27.33, "density_g_per_cm3": 4.75, "formation_energy_eV_per_atom": -0.565, "band_gap_eV": 1.14, "least_direct_gap_eV": 1.76, "magnetic_order": "none"}, "measured": ["Measured at an unlisted temperature: a = 19.563 Å, b = 9.853 Å and c = 8.467 Å (Liao et al., Journal of the American Chemical Society, 2003; COD 4114010). The relaxed volume is 0.5% larger. In the measured cell, the relaxed fractional coordinates put every atom within 0.11 Å of its measured place."], "notes_on_the_results": {"notes": ["Relaxed K₂Hg₃Sn₂S₈: space group Aea2, 30 atoms in the primitive cell, 27.33 Å³ per atom, 4.75 g/cm³", "Neighbours: K has 8 S at 3.19 to 3.61 Å [KS₈ triangular dodecahedron]. Hg1 has 4 S (2 at 2.38 and 2 at 3.14 Å, the nearest two 177° apart) [HgS₄, with angles of 86, 92, 121 and 177°; 2 more S at 3.57 Å]. Hg2 has 4 S (2 at 2.45 to 2.46 and 2 at 2.83 to 2.88 Å, the nearest two 171° apart) [HgS₄, with angles of 88 to 171°]. Sn has 4 S at 2.37 to 2.45 Å [SnS₄ tetrahedron, angles 106 to 113°]. S1 and S2 have 1 Hg at 2.38 to 2.45 Å, 1 Sn at 2.44 to 2.45 Å (Hg–S–Sn 97 to 99°) and 2 K at 3.24 to 3.44 Å. S3 has 1 Sn at 2.43 Å, 2 Hg at 2.46 and 3.14 Å and 2 K at 3.21 and 3.52 Å. S4 has 1 Sn at 2.37 Å, 2 Hg at 2.83 and 2.88 Å and 2 K at 3.19 and 3.61 Å. The shortest Hg–Sn distance is 3.62 Å and K–Hg 3.81 Å.", "Formation energy: −0.565 eV per atom, from bcc K (space group Im-3m), β-Hg (space group I4/mmm; optB86b-vdW puts this form 20 meV per atom lower than α-Hg), white Sn (space group I4_1/amd; optB86b-vdW puts this form 23 meV per atom lower than grey Sn) and orthorhombic S₈ (space group Fddd).", "Magnetism: no moments survive from a start with parallel spins.", "Band gap (optB86b-vdW): 1.14 eV, indirect, from the zone-boundary point k = (0, 1, 0) to Γ. The least direct gap is 1.76 eV, at Γ. Here k is in the reciprocal axes of the conventional cell."]}, "run_times": {"this_calculation": ["VASP, optB86b-vdW single point, 2 runs (30 atoms): 3.9 min (9 k-points, spin-polarised, light settings) and 7.9 min (30 k-points) on 32 vCPUs (AMD EPYC).", "The learned potential PET-OMat, finite-difference Hessian to precondition DFT's relaxation (30 atoms): 12 s on 4 vCPUs (AMD EPYC).", "VASP, optB86b-vdW relaxation (30 atoms, 9 k-points, 4 steps): 12 min on 32 vCPUs (Intel Xeon).", "VASP, optB86b-vdW single point with band energies (30 atoms, 16 k-points, bands at 43 k-points): 19 min on 32 vCPUs (AMD EPYC).", "Together these used 23 vCPU-hours."]}}